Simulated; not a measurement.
{"formula": "C7H6CuN4", "space_group": "Cmcm", "property": "effective masses", "method": {"name": "r²SCAN+rVV10 without spin–orbit coupling or phonons, as the bare bands' conductivity masses, averaged over each edge's carriers at 300 K", "program": "The DFT code and BoltzTraP2 26.3.1", "known_error": "We have no test on magnets or on bands as narrow as its electrons' and holes', whose masses depend strongly on the functional, and whose real carriers often hop as small polarons."}, "notes": ["The layers lie in the ac plane.", "A carrier's mass is the harmonic mean over directions.", "The distance to the next band is the least at one k-point, among the states within 0.1 eV of the edge.", "The moments are held in their order, which a real crystal may have lost at 300 K. Another order, even of nearly the same energy, can halve or double a heavy mass.", "Values are capped at 50 mₑ. A heavier mass is only rough, and the interpolation's noise can make it far too light.", "Coordinates of k are in the reciprocal axes of the conventional cell.", "The remaining notes are on the crystal's structure and ground state.", "Without a U, the gap in r²SCAN+rVV10 of a compound with moments on an open d shell can be several times too narrow.", "r²SCAN+rVV10 can choose the wrong magnetic order, or give one to a crystal that really has none."], "caution": "Some of these results are doubtful; see the notes after them.", "values": {"electron_mass_mₑ": "over 50", "electron_masses_by_direction_mₑ": {"along c": 19, "along a": "over 50", "along b": "over 50"}, "electron_mass_within_layers_mₑ": 36, "electron_density_of_states_mass_mₑ": 21, "effective_density_of_conduction_states_at_300_K_per_cm3": 2.3e+21, "conduction_bottom_at": "zone-boundary point k = (0, 0, 0.5)", "distance_to_the_next_conduction_band_of_its_spin_eV": 2.06, "hole_mass_mₑ": 7.8, "hole_masses_by_direction_mₑ": {"along c": 3.2, "along a": 14, "along b": "over 50"}, "hole_mass_within_layers_mₑ": 5.2, "hole_density_of_states_mass_mₑ": 9.4, "effective_density_of_valence_states_at_300_K_per_cm3": 7.3e+20, "valence_top_at": "near k = (0.46, 0.06, 0.5)", "distance_to_the_next_valence_band_of_its_spin_eV": 0.37}, "structure": {"cell": {"a": 8.863, "b": 11.738, "c": 7.28}, "sites": [["Cu", "4a", 0, 0, 0], ["C", "4c", 0, 0.2652, 0.25], ["C", "8g", 0.1417, 0.3348, 0.25], ["C", "16h", 0.2219, 0.376, 0.0996], ["N", "16h", 0.1576, 0.0645, 0.6576], ["H", "8f", 0, 0.2095, 0.1289], ["H", "16h", 0.1994, 0.3665, 0.5454]], "relaxed_in": "r²SCAN+rVV10", "starting_structure": "a measured one from the Crystallography Open Database"}, "ground_state": {"method": "r²SCAN+rVV10", "program": "dft", "energy_above_hull_meV_per_atom": 271, "magnetic_order": "antiferromagnetic"}, "notes_on_the_results": {"notes": ["The conduction band comes within 0.02 eV of its bottom at a point near k = (0.46, 0.06, 0.5) too.", "Electrons, whose edge lies at the zone-boundary point k = (0, 0, 0.5): 18.8 mₑ along c, 350 along a and 2900 along b, with a harmonic mean of 53. Within the layers the mass runs from 18.8 mₑ along c to 350 along a, with a harmonic mean of 35.7, or 27.3 with the heavier counted as 50. Their band comes within 0.02 eV of that edge at a point near k = (0.46, 0.06, 0.5), where the gap counts as direct. Their density-of-states mass, with all bands and valleys, is 20.6 mₑ. At the edge's own wavevector, the next band of its spin lies 2.20 eV higher. Among the states within 0.1 eV of the edge, that vertical distance falls to about 2.06 eV.", "Holes, whose edge lies at a point near k = (0.46, 0.06, 0.5): 3.24 mₑ along c, 13.5 along a and 450 along b, with a harmonic mean of 7.79. Within the layers the mass runs from 3.24 mₑ along c to 13.5 along a, with a harmonic mean of 5.22. Their density-of-states mass, with all bands and valleys, is 9.43 mₑ. At the edge's own wavevector, the next band of its spin lies 0.65 eV lower. Among the states within 0.1 eV of the edge, that vertical distance falls to about 0.37 eV.", "HSE06 puts the valence top at zone-boundary point k = (0, 1, 0), so the holes' masses may differ from these.", "The gap of these bands, 1.76 eV, is well under HSE06's, 3.77, but HSE06 can overstate the gaps of such compounds, so either may be the nearer."]}, "run_times": {"this_property": ["r²SCAN+rVV10 single point with band energies, 5 runs (36 atoms, 5×5×5 k-mesh, spin-polarised): from 17 s (bands at 1 k-point) to 56 s (bands at 320 k-points) on 16 vCPUs (AMD EPYC), summing to 3.1 min.", "BoltzTraP2, band interpolation and Boltzmann transport (36 atoms, 6 bands, 194 irreducible k-points): 3 s on 4 vCPUs (Intel Xeon).", "Together these used 50 vCPU-minutes."]}}